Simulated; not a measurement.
{"formula": "C12H12Eu2O16", "space_group": "P-1", "property": "band gap and magnetic moments under pressure", "method": {"name": "r²SCAN+rVV10, from cells of slightly less and more volume with the shape and atoms relaxed, at 0 K", "program": "dft", "known_error": "In our tests of r²SCAN on nine mostly stiff crystals without moments, the gap's dE/d ln V was on average 1.0 eV from the measured one and its dE/dP 7 meV per GPa, though a soft crystal's error per GPa can be many times that, and those tests say nothing of a magnet's slopes."}, "notes": ["Its molecules, chains or layers are only weakly bound to one another, so the modulus, and any slope per GPa, is rough.", "The remaining notes are on the crystal's structure and ground state.", "r²SCAN puts Eu's filled 4f levels too high, which narrows the gap of a compound of divalent Eu or closes it, and its volume can be 5% too small. It also binds trivalent Eu too weakly, by about 0.6 eV for each Eu atom beyond its usual error, in our test against measurement.", "Beside the open 4f shell of trivalent Ce, Eu or Yb, the gap in r²SCAN+rVV10 usually opens at the 4f levels, and was 4 to 8 times too narrow in our tests on five oxides.", "r²SCAN+rVV10 can choose the wrong magnetic order, or give one to a crystal that really has none."], "caution": "Some of these results are doubtful; see the notes after them.", "values": {"gap_slope_with_pressure_meV_per_GPa": null, "gap_slope_with_log_volume_eV": null, "least_direct_gap_slope_with_log_volume_eV": null, "log_moment_slope_with_log_volume": 0.09, "hydrostatic_bulk_modulus_GPa": 25.1}, "structure": {"cell": {"a": 5.94, "b": 8.694, "c": 9.442, "alpha": 64, "beta": 78.25, "gamma": 86.85}, "sites": [["Eu", "2i", 0.0534, 0.251, 0.1603], ["H", "2i", 0.1404, 0.3224, 0.643], ["H", "2i", 0.164, 0.8597, 0.0468], ["H", "2i", 0.2844, 0.9408, 0.5265], ["H", "2i", 0.3462, 0.7391, 0.0108], ["H", "2i", 0.3163, 0.7872, 0.3153], ["H", "2i", 0.4112, 0.9357, 0.662], ["C", "2i", 0.2589, 0.3697, 0.3364], ["C", "2i", 0.2483, 0.9164, 0.27], ["C", "2i", 0.297, 0.4015, 0.5811], ["C", "2i", 0.3142, 0.4132, 0.8345], ["C", "2i", 0.384, 0.4364, 0.4211], ["C", "2i", 0.4118, 0.4646, 0.6603], ["O", "2i", 0.0738, 0.2822, 0.4081], ["O", "2i", 0.119, 0.959, 0.1701], ["O", "2i", 0.1575, 0.4977, 0.8769], ["O", "2i", 0.1996, 0.7893, 0.9876], ["O", "2i", 0.2739, 0.8979, 0.6425], ["O", "2i", 0.3027, 0.0202, 0.32], ["O", "2i", 0.3469, 0.4052, 0.1904], ["O", "2i", 0.3707, 0.2726, 0.9366]], "relaxed_in": "r²SCAN+rVV10", "starting_structure": "a measured one from the Crystallography Open Database"}, "ground_state": {"method": "r²SCAN+rVV10", "program": "dft", "energy_above_hull_meV_per_atom": 105, "band_gap_eV": 0.55, "magnetic_order": "ferromagnetic", "kind_of_order_is_decided_in_this_method": false}, "notes_on_the_results": {"notes": ["With 2% less and more volume (steps of 0.02 in ln V), and the shape and atoms relaxed, in the same magnetic order, the pressure changes by +0.53 and −0.48 GPa, which is a bulk modulus of 25.1 GPa. Each 1% of volume changes a by 0.13%, b by 0.76% and c by −0.04%, and the angles too.", "The r²SCAN+rVV10 gap changes by +17 meV when squeezed and by −31 meV when stretched. Those make no single slope. The squeezed side alone gives a dE/d ln V of −0.84 eV and the stretched side −1.53, and neither counts as a result.", "The least direct gap changes by +15 meV when squeezed and by −31 meV when stretched. Those make no single slope. The squeezed side alone gives a dE/d ln V of −0.73 eV and the stretched side −1.53, and neither counts as a result.", "The integral of the spin density's size, which is 0.30 μB per atom, changes by −0.17% when squeezed and by +0.19% when stretched, so d ln m/d ln V is 0.09. The net moment doesn't change.", "The remaining notes are on the crystal's structure and ground state.", "Its Eu has a moment of about 6 μB, which marks it as trivalent, or nearly so. The real trivalent ion has no moment in its ground state, since its orbital moment, which is left out here, cancels its spin. r²SCAN+rVV10 also puts its one empty majority-spin 4f level at or just above the Fermi level, which closes any real gap or makes it far too narrow.", "The magnetic order is undecided, since the lowest states are too close to rank with confidence."]}, "run_times": {"this_property": ["r²SCAN+rVV10 relaxation in a fixed cell, 9 runs (42 atoms, 96 k-points, spin-polarised): from 43 s (1 step) to 3.7 min (8 steps) on 16 vCPUs (AMD EPYC), summing to 23 min.", "r²SCAN+rVV10 single point with band energies, 3 runs (42 atoms, 96 k-points, spin-polarised): from 51 s (bands at 79 k-points) to 72 s (bands at 80 k-points) on 16 vCPUs (AMD EPYC), summing to 3.0 min.", "Together these used 7.1 vCPU-hours."]}}